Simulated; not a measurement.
{"formula": "NaIn2UBr6", "space_group": "R3", "property": "electric field gradients and quadrupole couplings", "method": {"name": "r²SCAN+U (U = 1 eV on uranium)", "program": "dft", "known_error": "In our tests on 74 crystals, none a known magnet or with a U, 83 quadrupole couplings lay typically 10% from the measured ones, but small ones can be far off, and in four salts with nearly degenerate d orbitals Fe's Mössbauer splittings were mostly 1.6 to 3 times too large."}, "notes": ["The gradients are for atoms at rest. Vzz is the tensor's principal value of largest size. A coupling is the size of eQVzz/h, for the isotope's tabulated quadrupole moment Q (Stone, IAEA, INDC(NDS)-0833, 2021). A site's number counts its element's sites in the structure's order.", "Spin–orbit coupling is left out, which can move the gradients at and beside In and U. In our tests it moved some heavy elements' by next to nothing, and Bi's in Bi₂Se₃ by over half.", "The gradients are those of the magnetic state, whose order, uneven filling of the orbitals or slight distortion can give a site a gradient or an asymmetry that the structure's symmetry forbids. Where it makes a site's atoms differ, the largest is given. An NQR line leaves out the hyperfine field of that order, which would split it.", "The remaining notes are on the crystal's structure and ground state.", "The ground state's moments on uranium are the spins alone, without the orbital moments that spin–orbit coupling brings. The real moments on uranium, and their order, may be quite different, or they may vanish.", "In our tests on UO₂, CeO₂ and CeF₃, the gap in r²SCAN+U was about 1 to 3 eV too narrow (against the measured gaps in Chen and Kaltsoyannis, J. Phys. Chem. C 126, 11426, 2022; Lukens et al., Chemical Science, 2023; and Itoh et al., Journal of Luminescence, 2009).", "With spin–orbit coupling a gap in r²SCAN+U is usually too narrow, so it needn't be nearer the real one than the gap without.", "r²SCAN+U can choose the wrong magnetic order, or give one to a crystal that really has none."], "caution": "The crystal's structure or ground state is in some doubt; see the notes after the results.", "structure": {"cell": {"a": 8.011, "c": 19.701}, "sites": [["Na", "3a", 0, 0, 0], ["In", "3a", 0, 0, 0.2135], ["In", "3a", 0, 0, 0.7185], ["U", "3a", 0, 0, 0.5045], ["Br", "9b", 0.0123, 0.595, 0.7624], ["Br", "9b", 0.024, 0.415, 0.2646]], "relaxed_in": "r²SCAN+U (U = 1 eV on uranium)", "starting_structure": "a calculated one from the Alexandria database"}, "values": {"sites": {"Na": {"Vzz_1e21_V_per_m2": 0.165, "asymmetry": 0.0, "isotope": "23Na", "quadrupole_coupling_size_MHz": 0.415, "highest_NQR_line_MHz": 0.207}, "In1": {"Vzz_1e21_V_per_m2": -0.23, "asymmetry": 0.0, "isotope": "115In", "quadrupole_coupling_size_MHz": 4.34, "highest_NQR_line_MHz": 0.724}, "In2": {"Vzz_1e21_V_per_m2": -0.61, "asymmetry": 0.0, "isotope": "115In", "quadrupole_coupling_size_MHz": 11.4, "highest_NQR_line_MHz": 1.9}, "U": {"Vzz_1e21_V_per_m2": null}, "Br1": {"Vzz_1e21_V_per_m2": -5.62, "asymmetry": 0.78, "Vzz_axis": "at 90° to its shortest bond (to U)", "isotope": "79Br", "quadrupole_coupling_size_MHz": 41.9, "highest_NQR_line_MHz": 23.0}, "Br2": {"Vzz_1e21_V_per_m2": -5.74, "asymmetry": 0.75, "Vzz_axis": "at 67° to its shortest bond (to Na)", "isotope": "79Br", "quadrupole_coupling_size_MHz": 42.9, "highest_NQR_line_MHz": 23.4}}}, "ground_state": {"method": "r²SCAN+U", "program": "dft", "energy_above_hull_meV_per_atom": 28, "magnetic_order": "ferromagnetic", "kind_of_order_is_decided_in_this_method": false}, "notes_on_the_results": {"notes": ["In 10²¹ V/m², Vzz comes out as +3.5 (asymmetry 0.00) at U. That isn't given as a value, since the f shell may be partly filled, and this calculation can't be relied on for which of its orbitals are filled.", "By Löwdin's projections, Br1's p orbital along the axis of Vzz holds 1.86 electrons, and the two across it 1.79 each on average; Br2's p orbital along the axis of Vzz holds 1.85 electrons, and the two across it 1.79 each on average. These counts move charge from anions to cations, so they compare only between sites with like neighbours, and to about 0.03 electron. In our tests an imbalance of under 0.2 electron followed the gradient poorly.", "The remaining notes are on the crystal's structure and ground state.", "The magnetic order is undecided, since the lowest states are too close to rank with confidence. The spins lie 8.0 Å or more apart and hardly couple, so they would be paramagnetic at all but the lowest temperatures.", "The gap depends on the order: in r²SCAN+U and on the same k-points, another state, with opposed spins and no net moment, has a gap that is 0.06 eV wider.", "The electrons with a U may settle in several states, and this is the lowest that a search found in this cell."]}, "run_times": {"this_property": ["r²SCAN+U single point with electric field gradients (10 atoms, 128 k-points, spin-polarised): 14 s on 16 vCPUs (AMD EPYC).", "r²SCAN+U single point (10 atoms, 128 k-points, spin-polarised): 30 s on 16 vCPUs (AMD EPYC).", "Together these used 12 vCPU-minutes."]}}